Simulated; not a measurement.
{"formula": "AgBiZnO4", "space_group": "Imma", "property": "Seebeck coefficient against doping and temperature", "of": {"carriers": "electrons"}, "method": {"name": "Boltzmann equation at a constant relaxation time, on r²SCAN's bands with spin–orbit coupling", "program": "The DFT code and BoltzTraP2 26.3.1", "known_error": "In our tests on six undoped semimetals at 300 K, it had the wrong sign in four, and missed the measured coefficients by 9 to 177 μV/K. In later tests with the DFT code on ScAs and WSi₂, whose bands overlap by over 1 eV, it had the right signs, and missed their small coefficients by up to 7 μV/K. In our tests on 18 doped crystals with gaps under 1 eV in r²SCAN, it missed 76 measured coefficients by 24 μV/K in the median, and nine in ten by under 100."}, "notes": ["BoltzTraP2 interpolated the bands from 232 k-points that symmetry leaves distinct, and misses further points near the edges by about 1 meV.", "Each mass is that of one parabolic band with as many electrons and the same conductivity or Seebeck coefficient. Those are of the electrons alone, and count the undoped crystal's own among them.", "The values without an axis are for grains of all orientations side by side.", "While one sign of carrier conducts, the coefficient depends on how the relaxation time changes with energy, and not on its length. The second set of values has scattering in proportion to the density of states, which in doped crystals missed measurements by more, nearly always falling short, and sometimes had the wrong sign. Among undoped semimetals it had the measured sign in CoSi, NbP, NbAs, TaAs and ScAs, but on r²SCAN's bands not in Fe₂VAl.", "Doping only moves the Fermi level in the static crystal's bands, which is crude at 10²¹ per cm³. Phonon drag and polarons are left out, and whether the crystal can be so doped or so heated isn't calculated.", "The remaining notes are on the crystal's structure and ground state.", "r²SCAN puts Cu's and Ag's filled d levels too high, so such a compound's gap is typically 0.8 to 1.5 eV too narrow, and can close."], "caution": "Some of these results are doubtful; see the notes after them.", "values": {"net_doping_per_cm3": [1e+18, 1e+19, 1e+20, 1e+21], "seebeck_coefficient_microvolt_per_K": {"300 K": [-32, -34, -48, -17], "600 K": [-59, -59, -63, -35], "900 K": [-69, -70, -71, -51]}, "seebeck_coefficient_with_scattering_by_density_of_states_microvolt_per_K": {"300 K": [-71, -70, -55, -4], "600 K": [-69, -68, -62, -9], "900 K": [-65, -65, -60, -15]}, "seebeck_coefficient_by_axis_microvolt_per_K": {"a": {"300 K": [-17, -19, -41, -15], "600 K": [-51, -51, -56, -29], "900 K": [-63, -63, -64, -42]}, "b": {"300 K": [-35, -37, -56, -22], "600 K": [-65, -66, -72, -43], "900 K": [-78, -78, -80, -63]}, "c": {"300 K": [-44, -44, -49, -16], "600 K": [-60, -61, -62, -31], "900 K": [-68, -68, -68, -45]}}, "conductivity_over_relaxation_time_1e18_per_ohm_m_s": {"300 K": [6.0, 6.1, 7.0, 38], "600 K": [11, 11, 12, 37], "900 K": [17, 17, 18, 37]}, "conductivity_over_relaxation_time_by_axis_1e18_per_ohm_m_s": {"a": {"300 K": [6.2, 6.3, 7.1, 34], "600 K": [11, 11, 12, 33], "900 K": [16, 16, 17, 33]}, "b": {"300 K": [4.5, 4.5, 5.4, 40], "600 K": [9.7, 9.8, 11, 40], "900 K": [16, 16, 17, 40]}, "c": {"300 K": [7.3, 7.4, 8.6, 39], "600 K": [13, 13, 14, 39], "900 K": [19, 19, 20, 38]}}, "undoped_seebeck_coefficient_microvolt_per_K": {"300 K": -32, "600 K": -59, "900 K": -69}, "undoped_seebeck_coefficient_with_scattering_by_density_of_states_microvolt_per_K": {"300 K": -71, "600 K": -69, "900 K": -65}, "undoped_seebeck_coefficient_by_axis_microvolt_per_K": {"a": {"300 K": -17, "600 K": -51, "900 K": -63}, "b": {"300 K": -35, "600 K": -65, "900 K": -78}, "c": {"300 K": -43, "600 K": -60, "900 K": -68}}, "undoped_conductivity_over_relaxation_time_1e18_per_ohm_m_s": {"300 K": 6.0, "600 K": 11, "900 K": 17}, "undoped_conductivity_over_relaxation_time_by_axis_1e18_per_ohm_m_s": {"a": {"300 K": 6.2, "600 K": 11, "900 K": 16}, "b": {"300 K": 4.5, "600 K": 9.7, "900 K": 16}, "c": {"300 K": 7.3, "600 K": 13, "900 K": 19}}, "undoped_carriers_of_each_sign_per_cm3": {"300 K": 1.2e+20, "600 K": 2.4e+20, "900 K": 3.8e+20}, "fermi_level_above_the_conduction_band_bottom_eV": {"300 K": [0.11, 0.11, 0.14, 0.52], "600 K": [0.18, 0.19, 0.2, 0.51], "900 K": [0.25, 0.25, 0.27, 0.5]}, "conductivity_mass_in_electron_masses": {"300 K": [0.63, 0.63, 0.63, 0.75], "600 K": [0.64, 0.64, 0.65, 0.76], "900 K": [0.68, 0.68, 0.68, 0.78]}, "seebeck_mass_in_electron_masses": {"300 K": [0.68, 0.68, 0.67, 0.58], "600 K": [0.64, 0.64, 0.63, 0.58], "900 K": [0.62, 0.62, 0.61, 0.58]}, "highest_power_factor_over_relaxation_time_1e10_W_per_m_K2_s": {"300 K": 2.4, "600 K": 6.5, "900 K": 11}, "doping_at_that_power_factor_per_cm3": {"300 K": 2e+20, "600 K": 4e+20, "900 K": 5e+20}, "seebeck_coefficient_at_that_power_factor_microvolt_per_K": {"300 K": -48, "600 K": -59, "900 K": -66}, "overlap_of_these_bands_eV": 0.06}, "structure": {"cell": {"a": 6.229, "b": 6.68, "c": 9.258}, "sites": [["Ag", "4e", 0, 0.25, 0.657], ["Bi", "4a", 0, 0, 0], ["Zn", "4c", 0.25, 0.25, 0.25], ["O", "8h", 0, 0.0414, 0.2242], ["O", "8i", 0.2252, 0.25, 0.0069]], "relaxed_in": "r²SCAN", "starting_structure": "a calculated one from the Alexandria database"}, "ground_state": {"method": "r²SCAN", "program": "dft", "energy_above_hull_meV_per_atom": 80, "magnetic_order": "none"}, "notes_on_the_results": {"notes": ["The undoped crystal's own electrons and holes change the coefficient by 10 μV/K or more up to 10²⁰ per cm³ at 300 K, up to 10²⁰ at 600 K and up to 10²⁰ at 900 K, and the second set's often at heavier doping and lower temperature too. Those values hang on the overlap, and on giving electrons and holes the same relaxation time. r²SCAN can close a real gap. HSE06 gives these bands a gap of 0.37 eV.", "The bands have an overlap of 0.06 eV, against an overlap of 0.08 eV without spin–orbit coupling. A narrow gap or an overlap can change much with the method, and these results with it.", "Within 0.3 eV of their bottom, the conduction bands have minima at Γ (one valley).", "If the real crystal has a gap, even HSE06 may leave it too narrow or closed, since the structure was relaxed without one, which can move the bonds that set it.", "The undoped values hang on the overlap, and the coefficient above all on the assumption that electrons and holes have the same relaxation time.", "The highest power factor is sought among the dopings of 10¹⁷ to 10²¹ per cm³ that give the coefficient the carriers' own sign, and leave the Fermi level within 0.5 eV of the overlap. At 300, 600 and 900 K its coefficient is under 100 μV/K in size, so the carriers' own conduction of heat would leave a poor thermoelectric.", "The remaining notes are on the crystal's structure and ground state.", "Spin–orbit coupling takes the ground state's density of states at the Fermi level from 0.08 to 0.00 per eV per atom."]}, "run_times": {"this_property": ["r²SCAN+SOC single point with band energies, 3 runs (14 atoms, 288 k-points): from 36 s (bands at 38 k-points) to 76 s (bands at 55 k-points) on 16 vCPUs (Intel Xeon), summing to 2.7 min.", "BoltzTraP2, band interpolation and Boltzmann transport (14 atoms, 9 bands, 232 irreducible k-points): 5 s on 4 vCPUs (AMD EPYC).", "BoltzTraP2, band interpolation and search for valleys (14 atoms, 9 bands, 232 irreducible k-points): 3 s on 4 vCPUs (AMD EPYC).", "Together these used 44 vCPU-minutes."]}}